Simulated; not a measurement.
{"formula": "Sc6AsSe3", "space_group": "P2_1/m", "property": "orbital make-up of the electronic states", "method": {"name": "r²SCAN, with Löwdin's projections of the states", "program": "our DFT code", "known_error": "In our tests on 61 crystals, our DFT code and VASP agreed within 0.05 eV on a centre and 1 point on a share nine times in ten, but another choice of orbitals often changes a share by 10 to 60% of itself, and typically moves a centre by 0.1 eV, or by 0.3 for an early metal's d and 0.7 for a metal's p."}, "notes": ["Our DFT code projects the states on free atoms' orbitals, made orthogonal by Löwdin's method, and our own script averages over energy, so counts and shares are approximate.", "A shell's centre is the mean energy of the middle 80% of its filled states, over all its element's atoms, and its marks are the means around their 10% and 90% points. Its count includes its share of the bonds, so a formally empty shell has one too.", "Energies are from the Fermi level, and states are counted down to −17 eV. A shell may have gaps between its marks, so its centre is a mean and needn't be a level. Weight in a distant band can pull a mark far out, and the centre too.", "Densities of states are of both spins, and are converged to about 5%, except beside narrow peaks and in dips. Those at the Fermi level are averaged over about 0.1 eV, so beside a steep edge they take in its tail.", "The rest of the states lies in shells that aren't named, such as most elements' outer s, or in no orbital, as between the atoms. Most metals' empty p shells aren't projected on, so their neighbours' counts and shares take in part of that weight.", "The d shell of Sc is wide enough to take in part of the neighbours' states, so its weight in the filled states and at the Fermi level can be too high.", "These states are calculated without spin–orbit coupling, which would split Se 4p."], "caution": "The crystal's structure or ground state is in some doubt; see the notes after the results.", "structure": {"cell": {"a": 11.179, "b": 3.748, "c": 11.321, "beta": 114.77}, "sites": [["Sc", "2e", 0.035, 0.25, 0.368], ["Sc", "2e", 0.1037, 0.25, 0.9341], ["Sc", "2e", 0.2472, 0.25, 0.7411], ["Sc", "2e", 0.4605, 0.25, 0.0923], ["Sc", "2e", 0.5938, 0.25, 0.4498], ["Sc", "2e", 0.7269, 0.25, 0.7909], ["As", "2e", 0.7097, 0.25, 0.0651], ["Se", "2e", 0.0864, 0.25, 0.1624], ["Se", "2e", 0.4732, 0.25, 0.7263], ["Se", "2e", 0.8388, 0.25, 0.4516]], "relaxed_in": "r²SCAN", "starting_structure": "a calculated one from the Alexandria database"}, "values": {"filled_shells": {"Sc 3d": {"electrons_per_atom": 2.0, "centre_eV": -2.08, "lower_mark_eV": -7.0, "upper_mark_eV": -0.2}, "As 4s": {"electrons_per_atom": 1.6, "centre_eV": -11.57, "lower_mark_eV": -11.9, "upper_mark_eV": -10.5}, "As 4p": {"electrons_per_atom": 4.0, "centre_eV": -3.52, "lower_mark_eV": -5.1, "upper_mark_eV": -2.6}, "Se 4p": {"electrons_per_atom": 4.7, "centre_eV": -5.08, "lower_mark_eV": -6.2, "upper_mark_eV": -3.9}}, "states_at_the_fermi_level_per_eV_per_atom": 0.52, "mean_states_per_eV_per_atom_in_ranges_from_the_fermi_level": {"−1.5 to 0 eV": 0.6, "−0.3 to 0 eV": 0.67, "0 to 0.3 eV": 0.6, "0 to 1.5 eV": 0.84}, "shares_at_the_fermi_level_percent": {"Sc 3d": 86, "Se 4p": 2, "As 4p": 1, "the rest": 11}, "states_at_the_fermi_level_per_eV_per_atom_of_its_element": {"Sc 3d": 0.74, "As 4s": 0.006, "As 4p": 0.049, "Se 4p": 0.039}}, "ground_state": {"method": "r²SCAN", "program": "our DFT code", "energy_above_hull_meV_per_atom": 88, "magnetic_order": "none"}, "notes_on_the_results": {"notes": ["Within 1.5 eV of the Fermi level the density of states, per eV and atom and averaged over about 0.1 eV, is highest (1.28) at +1.40 eV. Within 1.5 eV of the Fermi level it is lowest (0.017) at the lower end of that range.", "The remaining notes are on the crystal's structure and ground state.", "Started from a learned potential's guess instead, DFT relaxes the crystal into another form, with space group P2_1/m and 21.12 Å³ per atom, which is 10 meV per atom lower, and which the energy above the hull doesn't count."]}, "run_times": {"this_property": ["Our DFT code, r²SCAN single point with density of states (20 atoms, 160 k-points, 882-point k-mesh for the density of states): 2.4 min on 16 vCPUs (AMD EPYC)."]}}